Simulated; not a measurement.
{"formula": "PdAgZn14", "space_group": "P4/mmm", "property": "relaxed structure and formation energy", "method": {"name": "r²SCAN", "program": "dft", "known_error": "On alloys and other crystals with few anions or none in our tests, it missed measured formation enthalpies by 0.05 eV per atom and volumes by 1.5% on average. Its competing phases and elements may have used any of our builds. Put on one zero, their energies agreed within 0.13 meV per atom in nine of ten, but about one magnetic run in fifty ended in another state."}, "notes": ["A learned potential took the relaxation's first steps, and DFT finished it. No distortion of lower symmetry was looked for, except any that an order of spins or orbitals brings, so the crystal may be unstable against one.", "The hull is built from a list of measured and predicted phases of these elements, in the same method. Most of those were relaxed by a learned potential and then loosely by DFT, which in a few left the potential's cell as it was.", "In our tests the cohesive energies of 22 transition metals missed by 0.4 eV per atom on average, and a compound carries its elements' errors in proportion.", "The states at the Fermi level are averaged over about 0.1 eV.", "A label such as Zn1 counts that element's sites, in the structure's order.", "The formation energy is relative to fcc Pd (ferromagnetic in r²SCAN, unlike the real metal; the moments lower that metal by about 10 meV per Pd atom), fcc Ag and hcp Zn.", "Our list of phases has no other structure of this formula, so none was compared."], "values": {"formation_energy_eV_per_atom": -0.072, "energy_above_hull_meV_per_atom": 46, "cohesive_energy_eV_per_atom": 1.8, "band_gap_eV": 0.0, "states_at_fermi_level_per_eV_per_atom": 0.28, "unenhanced_sommerfeld_coefficient_mJ_per_K2_per_mol_of_atoms": 0.66, "density_g_per_cm3": 8.27, "volume_Å3_per_atom": 14.18, "magnetic_order": "none", "dimensions_of_bonding": 3, "is_polar": false, "nearest_neighbours_Å": {"Zn–Zn": 2.67, "Ag–Zn": 2.72, "Pd–Zn": 2.72}, "neighbours": {"Pd": "12 Zn (4 at 2.72 and 8 at 2.73 Å) [cuboctahedron]", "Ag": "12 Zn (4 at 2.72 and 8 at 2.76 Å) [cuboctahedron]", "Zn1, Zn2 and Zn3": "12 Zn at 2.67 to 2.72 Å [cuboctahedron]", "Zn4": "2 Pd at 2.72 Å, 2 Ag at 2.72 Å and 8 Zn at 2.75 Å [cuboctahedron]", "Zn5": "10 Zn at 2.67 to 2.75 Å, 1 Pd at 2.73 Å and 1 Ag at 2.76 Å [cuboctahedron]"}, "shortest_distances_of_other_pairs_Å": {"Pd–Ag": 3.84}, "lowest_mixture_of_other_formulas": [{"formula": "Pd2Zn11", "space_group": "I-43m", "share_of_atoms": 0.406, "formation_energy_eV_per_atom": -0.261, "structure_is_by_analogy": true}, {"formula": "AgZn5", "space_group": "P-62m", "share_of_atoms": 0.375, "formation_energy_eV_per_atom": -0.032, "structure_is_from": "OQMD"}, {"formula": "Zn", "share_of_atoms": 0.219}], "energy_above_that_mixture_meV_per_atom": 46}, "structure": {"cell": {"a": 5.436, "c": 7.675}, "sites": [["Pd", "1a", 0, 0, 0], ["Ag", "1c", 0.5, 0.5, 0], ["Zn", "1b", 0, 0, 0.5], ["Zn", "1d", 0.5, 0.5, 0.5], ["Zn", "2e", 0, 0.5, 0.5], ["Zn", "2f", 0, 0.5, 0], ["Zn", "8r", 0.2472, 0.2472, 0.2559]], "relaxed_in": "r²SCAN", "before_relaxation": {"source": "a calculated one from the Alexandria database", "space_group": "P4/mmm", "cell": {"a": 5.618, "c": 7.574}, "sites": [["Pd", "1a", 0, 0, 0], ["Ag", "1c", 0.5, 0.5, 0], ["Zn", "1b", 0, 0, 0.5], ["Zn", "1d", 0.5, 0.5, 0.5], ["Zn", "2e", 0, 0.5, 0.5], ["Zn", "2f", 0, 0.5, 0], ["Zn", "8r", 0.2468, 0.2468, 0.256]]}}, "notes_on_the_results": {"notes": ["No lower state came from starting with parallel spins."]}, "run_times": {"relaxation_and_ground_state": ["The learned potential PET-MAD, first guess at the structure, which DFT may not use (16 atoms): 14 s on 4 vCPUs (AMD EPYC).", "r²SCAN single point, 4 runs (16 atoms): from 8 s (150 k-points, light settings) to 24 s (150 k-points, spin-polarised, light settings) on 4 vCPUs, summing to 63 s.", "r²SCAN single point (16 atoms, 864 k-points): 10 s on 16 vCPUs (AMD EPYC).", "r²SCAN relaxation (16 atoms, 245 k-points, 6 steps): 11 s on 16 vCPUs (Intel Xeon).", "r²SCAN single point with band energies (16 atoms, 245 k-points, bands at 100 k-points): 11 s on 16 vCPUs (AMD EPYC).", "Together these used 14 vCPU-minutes."]}}